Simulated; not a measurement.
{"formula": "BaSr2FeO5", "space_group": "Immm", "property": "magnetic ground state among collinear orders", "method": {"name": "r²SCAN+U (U = 2.5 eV on Fe)", "program": "dft", "known_error": "On oxides and halides with a U in our tests, it told rightly whether a magnet has a net moment or is an antiferromagnet in 158 of 184, missed measured ordered moments by 0.3 μB on average, and gave an order to 10 of 11 that really have none. Its competing phases and elements may have used any of our builds. Put on one zero, their energies agreed within 0.13 meV per atom in nine of ten, but about one magnetic run in fifty ended in another state."}, "notes": ["The moments are spins alone, and a site's is that within a sphere whose radius is about 0.4 of its atom's shortest bond.", "A label such as O1 counts that element's sites, in the structure's order.", "The polarisation is averaged over about 0.1 eV."], "caution": "Some of these results are doubtful; see the notes after them.", "values": {"magnetic_order": "ferromagnetic", "kind_of_order_is_decided_in_this_method": true, "net_moment_μB_per_formula_unit": 4.0, "magnetisation_T": 0.35, "site_moments_μB": {"Fe": 3.52, "O1": 0.08}, "spin_polarisation_at_fermi_level_percent": 100, "whole_band_gap_of_the_insulating_spin_eV": 2.31, "list_of_orders": [{"order": "parallel spins", "energy_meV_per_magnetic_atom": 0}, {"order": "spins opposed in none of the Fe–Fe pairs at 3.84 Å, half at 5.95 Å and 1/4 at 6.85 Å", "energy_meV_per_magnetic_atom": 7.4}, {"order": "spins opposed in none of the Fe–Fe pairs at 3.84 Å, none at 5.95 Å and all at 6.85 Å", "energy_meV_per_magnetic_atom": 11.4}, {"order": "spins opposed in none of the Fe–Fe pairs at 3.84 Å, all at 5.95 Å and half at 6.85 Å", "energy_meV_per_magnetic_atom": 14.6}, {"order": "spins opposed in all of the Fe–Fe pairs at 3.84 Å, none at 5.95 Å and half at 6.85 Å", "energy_meV_per_magnetic_atom": 118}]}, "structure": {"cell": {"a": 3.848, "b": 5.944, "c": 11.715}, "sites": [["Ba", "2a", 0, 0, 0], ["Sr", "4j", 0.5, 0, 0.2891], ["Fe", "2c", 0.5, 0.5, 0], ["O", "2d", 0.5, 0, 0.5], ["O", "8l", 0, 0.2322, 0.3758]], "relaxed_in": "r²SCAN+U (U = 2.5 eV on Fe)", "starting_structure": "a calculated one from the Alexandria database"}, "ground_state": {"method": "r²SCAN+U", "program": "dft", "energy_above_hull_meV_per_atom": 39}, "notes_on_the_results": {"notes": ["By their coarse meshes of k-points, the list's energies can be several meV off.", "In r²SCAN the crystal comes out antiferromagnetic instead.", "The pairs that O bridges at over 140° are Fe–O–Fe at 3.85 Å (180°).", "This is the lowest state found from seven collinear starts. The list's distances and energies, per Fe, are from rougher runs with fewer k-points, on the structure relaxed from parallel spins. With the two compared states relaxed and with the full k-points, the best other state of short period (spins opposed in none of the pairs at 3.84 Å, none at 5.95 Å and all at 6.85 Å) lies 8.5 meV per Fe higher. An order that turns over less often, as with two layers up and two down, or unevenly, as with one spin in four, lies closer to parallel spins, at +6.2 meV per Fe with the full k-points, but isn't counted as the best other state. The list leaves out further states, from +122 up.", "The electrons with a U may settle in several states, and this is the lowest that a search found in this cell.", "It is a half-metal, with its gap in the minority spin.", "The crystal comes out as a metal with its U, which suits insulators: a U favours moments, and an order of charges or orbitals that would open a gap can be missed."]}}